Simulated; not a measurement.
{"formula": "BaSb3", "space_group": "C2/m", "property": "Seebeck coefficient against doping and temperature", "of": {"carriers": "holes"}, "method": {"name": "Boltzmann equation at a constant relaxation time, on r²SCAN's bands with spin–orbit coupling and without rVV10", "program": "The DFT code and BoltzTraP2 26.3.1", "known_error": "In our tests on six undoped semimetals at 300 K, it had the wrong sign in four, and missed the measured coefficients by 9 to 177 μV/K. In later tests with the DFT code on ScAs and WSi₂, whose bands overlap by over 1 eV, it had the right signs, and missed their small coefficients by up to 7 μV/K. Our only test on a doped crystal whose bands overlap by over 0.1 eV in r²SCAN was Cu₃SbSe₄, which is really a semiconductor, and there it missed measured coefficients by up to 340 μV/K."}, "notes": ["BoltzTraP2 interpolated the bands from 793 k-points that symmetry leaves distinct, and misses further points near the edges by about 3 meV.", "Each mass is that of one parabolic band with as many holes and the same conductivity or Seebeck coefficient. Those are of the holes alone, and count the undoped crystal's own among them.", "The values without an axis are for grains of all orientations side by side. In so low a symmetry the axes are the conductivity's principal ones, which are found anew at each doping and temperature.", "While one sign of carrier conducts, the coefficient depends on how the relaxation time changes with energy, and not on its length. The second set of values has scattering in proportion to the density of states, which in doped crystals missed measurements by more, nearly always falling short, and sometimes had the wrong sign. Among undoped semimetals it had the measured sign in CoSi, NbP, NbAs, TaAs and ScAs, but on r²SCAN's bands not in Fe₂VAl.", "Doping only moves the Fermi level in the static crystal's bands, which is crude at 10²¹ per cm³. Phonon drag and polarons are left out, and whether the crystal can be so doped or so heated isn't calculated."], "caution": "Some of these results are doubtful; see the notes after them.", "values": {"net_doping_per_cm3": [1e+18, 1e+19, 1e+20, 1e+21], "seebeck_coefficient_microvolt_per_K": {"300 K": [2, 2, 3, 3], "600 K": [-3, -2, 1, 6], "900 K": [-12, -11, -7, 9]}, "seebeck_coefficient_with_scattering_by_density_of_states_microvolt_per_K": {"300 K": [20, 19, 11, 0], "600 K": [27, 26, 21, -5], "900 K": [27, 26, 23, -9]}, "seebeck_coefficient_by_axis_microvolt_per_K": {"best conducting": {"300 K": [4, 4, 5, 3], "600 K": [5, 5, 7, 6], "900 K": [1, 1, 4, 6]}, "second": {"300 K": [0, 0, 3, 5], "600 K": [-8, -8, -2, 12], "900 K": [-21, -20, -11, 17]}, "third": {"300 K": [-8, -7, -2, -11], "600 K": [-32, -31, -26, -8], "900 K": [-52, -52, -51, 1]}}, "conductivity_over_relaxation_time_1e18_per_ohm_m_s": {"300 K": [51, 51, 52, 60], "600 K": [53, 53, 53, 60], "900 K": [56, 56, 56, 60]}, "conductivity_over_relaxation_time_by_axis_1e18_per_ohm_m_s": {"best conducting": {"300 K": [96, 96, 97, 120], "600 K": [97, 97, 99, 120], "900 K": [100, 100, 100, 110]}, "second": {"300 K": [42, 42, 42, 52], "600 K": [44, 44, 44, 52], "900 K": [46, 46, 45, 52]}, "third": {"300 K": [17, 17, 17, 12], "600 K": [19, 19, 18, 13], "900 K": [21, 21, 20, 14]}}, "undoped_seebeck_coefficient_microvolt_per_K": {"300 K": 2, "600 K": -3, "900 K": -12}, "undoped_seebeck_coefficient_with_scattering_by_density_of_states_microvolt_per_K": {"300 K": 20, "600 K": 27, "900 K": 27}, "undoped_seebeck_coefficient_by_axis_microvolt_per_K": {"best conducting": {"300 K": 4, "600 K": 5, "900 K": 1}, "second": {"300 K": 0, "600 K": -8, "900 K": -21}, "third": {"300 K": -8, "600 K": -32, "900 K": -52}}, "undoped_conductivity_over_relaxation_time_1e18_per_ohm_m_s": {"300 K": 51, "600 K": 53, "900 K": 56}, "undoped_conductivity_over_relaxation_time_by_axis_1e18_per_ohm_m_s": {"best conducting": {"300 K": 96, "600 K": 97, "900 K": 100}, "second": {"300 K": 42, "600 K": 44, "900 K": 46}, "third": {"300 K": 17, "600 K": 19, "900 K": 21}}, "undoped_carriers_of_each_sign_per_cm3": {"300 K": 2.9e+20, "600 K": 3.1e+20, "900 K": 3.6e+20}, "fermi_level_below_the_valence_band_top_eV": {"300 K": [0.23, 0.23, 0.26, 0.56], "600 K": [0.24, 0.24, 0.27, 0.55], "900 K": [0.25, 0.25, 0.28, 0.55]}, "conductivity_mass_in_electron_masses": {"300 K": [0.29, 0.29, 0.3, 0.49], "600 K": [0.31, 0.31, 0.32, 0.5], "900 K": [0.34, 0.34, 0.35, 0.52]}, "seebeck_mass_in_electron_masses": {"300 K": [0.47, 0.47, 0.44, 0.24], "600 K": [0.47, 0.47, 0.45, 0.25], "900 K": [0.45, 0.45, 0.43, 0.28]}, "highest_power_factor_over_relaxation_time_1e10_W_per_m_K2_s": {"300 K": 0.11, "600 K": 0.24, "900 K": 0.51}, "doping_at_that_power_factor_per_cm3": {"300 K": 4e+20, "600 K": 5e+20, "900 K": 1e+21}, "seebeck_coefficient_at_that_power_factor_microvolt_per_K": {"300 K": 4, "600 K": 7, "900 K": 9}, "overlap_of_these_bands_eV": 0.61}, "structure": {"cell": {"a": 10.831, "b": 8.559, "c": 6.502, "beta": 112.53}, "sites": [["Ba", "4i", 0.1636, 0, 0.323], ["Sb", "4i", 0.4877, 0, 0.7733], ["Sb", "8j", 0.1381, 0.2216, 0.7984]], "relaxed_in": "r²SCAN+rVV10", "starting_structure": "a calculated one from the Materials Project"}, "ground_state": {"method": "r²SCAN+rVV10", "program": "dft", "energy_above_hull_meV_per_atom": 0, "magnetic_order": "none"}, "notes_on_the_results": {"notes": ["The undoped crystal's own electrons and holes change the coefficient by 10 μV/K or more up to 10²⁰ per cm³ at 300 K, up to 10²⁰ at 600 K and up to 10²¹ at 900 K, and the second set's often at heavier doping and lower temperature too. Those values, of which some even have their sign reversed, hang on the overlap, and on giving electrons and holes the same relaxation time. r²SCAN can close a real gap. HSE06 gives these bands no gap.", "The bands have an overlap of 0.61 eV, against an overlap of 0.65 eV without spin–orbit coupling. A narrow gap or an overlap can change much with the method, and these results with it.", "Within 0.3 eV of their top, the valence bands have maxima at a point near k = (0, 0, 0.37) (2 valleys). Here k is in the reciprocal axes of the conventional cell. Valleys with a barrier of under 15 meV between them count as one.", "If the real crystal has a gap, even HSE06 may leave it too narrow or closed, since the structure was relaxed without one, which can move the bonds that set it.", "The undoped values hang on the overlap, and the coefficient above all on the assumption that electrons and holes have the same relaxation time. At 600 and 900 K the two sets disagree even in its sign, so the bands alone don't settle it.", "The highest power factor is sought among the dopings of 10¹⁷ to 10²¹ per cm³ that give the coefficient the carriers' own sign, and leave the Fermi level within 0.5 eV of the overlap. At 900 K it is still rising at one of those limits. At 300, 600 and 900 K its coefficient is under 100 μV/K in size, so the carriers' own conduction of heat would leave a poor thermoelectric."]}, "run_times": {"this_property": ["r²SCAN single point (8 atoms, 36 k-points): 7 s on 4 vCPUs (AMD EPYC).", "r²SCAN single point (8 atoms, 336 k-points): 10 s on 16 vCPUs (AMD EPYC).", "r²SCAN single point with band energies, 2 runs (8 atoms, 175 k-points): 10 s (bands at 38 k-points) and 17 s (bands at 258 k-points) on 16 vCPUs (AMD EPYC).", "r²SCAN single point with band energies (8 atoms, 175 k-points, bands at 30 k-points): 28 s on 4 vCPUs (AMD EPYC).", "r²SCAN+SOC single point with band energies, 4 runs (8 atoms, 196 k-points): from 32 s (bands at 44 k-points) to 3.2 min (bands at 260 k-points) on 16 vCPUs (AMD EPYC), summing to 6.5 min.", "BoltzTraP2, band interpolation and Boltzmann transport (8 atoms, 8 bands, 793 irreducible k-points): 29 s on 4 vCPUs (Intel Xeon).", "BoltzTraP2, band interpolation and search for valleys (8 atoms, 8 bands, 793 irreducible k-points): 24 s on 4 vCPUs (Intel Xeon).", "Together these used 2.0 vCPU-hours."]}}